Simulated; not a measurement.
{"formula": "CsCu2NiBr8", "space_group": "C2/m", "property": "relaxed structure and formation energy", "method": {"name": "r²SCAN+U+rVV10 (U = 2.4 eV on Ni)", "program": "dft", "known_error": "On oxides and halides with a U in our tests, it missed measured formation enthalpies by 0.03 eV per atom and volumes by 2% on average. Its competing phases and elements may have used any of our builds. Put on one zero, their energies agreed within 0.13 meV per atom in nine of ten, but about one magnetic run in fifty ended in another state."}, "notes": ["A learned potential took the relaxation's first steps, and DFT finished it. No distortion of lower symmetry was looked for, except any that an order of spins or orbitals brings, so the crystal may be unstable against one.", "The hull is built from a list of measured and predicted phases of these elements, in the same method. Most of those were relaxed by a learned potential and then loosely by DFT, which in a few left the potential's cell as it was.", "The energies of the metals with a U, and of O₂, F₂ and Cl₂, each have a shift that is fitted to measured formation enthalpies.", "The states at the Fermi level are averaged over about 0.1 eV.", "A label such as Br1 counts that element's sites, in the structure's order.", "The formation energy is relative to bcc Cs, fcc Cu, Ni's fitted energy and solid Br₂.", "Our list of phases has no other structure of this formula, so none was compared.", "r²SCAN binds monovalent Cu in halides too weakly against divalent Cu and the metal, by 0.3 to 0.5 eV for each Cu atom in our tests against measurement. So it makes the real CuCl, CuBr and CuI unstable, and halides with less Cu too stable.", "r²SCAN+U+rVV10 can choose the wrong magnetic order, or give one to a crystal that really has none."], "caution": "Some of these results are doubtful; see the notes after them.", "structure": {"cell": {"a": 10.226, "b": 7.093, "c": 10.202, "beta": 84.71}, "sites": [["Cs", "2a", 0, 0, 0], ["Cu", "4i", 0.367, 0, 0.3015], ["Ni", "2c", 0, 0, 0.5], ["Br", "4i", 0.2457, 0, 0.5058], ["Br", "4i", 0.3342, 0, 0.0812], ["Br", "8j", -0.0155, 0.2377, 0.6855]], "relaxed_in": "r²SCAN+U+rVV10 (U = 2.4 eV on Ni)", "before_relaxation": {"source": "a calculated one from the Alexandria database", "space_group": "C2/m", "cell": {"a": 10.375, "b": 7.366, "c": 10.695, "beta": 91.98}, "sites": [["Cs", "2a", 0, 0, 0], ["Cu", "4i", 0.3546, 0, 0.316], ["Ni", "2c", 0, 0, 0.5], ["Br", "4i", 0.2361, 0, 0.5005], ["Br", "4i", 0.3425, 0, 0.0977], ["Br", "8j", 0.0106, 0.2266, 0.6668]]}}, "values": {"formation_energy_eV_per_atom": -0.613, "energy_above_hull_meV_per_atom": 130, "band_gap_eV": 0.0, "states_at_fermi_level_per_eV_per_atom": 0.33, "unenhanced_sommerfeld_coefficient_mJ_per_K2_per_mol_of_atoms": 0.78, "density_g_per_cm3": 4.32, "volume_Å3_per_atom": 30.7, "magnetic_order": "ferrimagnetic", "kind_of_order_is_decided_in_this_method": false, "net_moment_μB_per_formula_unit": 0.87, "dimensions_of_bonding": 3, "is_polar": false, "nearest_neighbours_Å": {"Cu–Br": 2.3, "Ni–Br": 2.52, "Cs–Br": 3.59}, "neighbours": {"Cs": "10 Br (2 at 3.59, 4 at 3.64 and 4 at 3.98 Å)", "Cu": "4 Br (1 at 2.30, 1 at 2.33 and 2 at 2.41 Å) [CuBr₄, with angles of 101, 102, 104 and 140°]", "Ni": "6 Br (2 at 2.52 and 4 at 2.53 Å) [NiBr₆ octahedron, angles 84 to 96°]", "Br1": "1 Cu at 2.33 Å and 1 Ni at 2.52 Å (Cu–Br–Ni 115°)", "Br2": "1 Cu at 2.30 Å and 3 Cs (1 at 3.59 and 2 at 3.98 Å)", "Br3": "1 Cu at 2.41 Å, 1 Ni at 2.53 Å (Cu–Br–Ni 124°) and 1 Cs at 3.64 Å"}, "lowest_mixture_of_other_formulas": [{"formula": "CuBr2", "space_group": "C2/m", "share_of_atoms": 0.5, "formation_energy_eV_per_atom": -0.422, "structure_is_from": "the Materials Project"}, {"formula": "CsNiBr3", "space_group": "P6_3/mmc", "share_of_atoms": 0.278, "formation_energy_eV_per_atom": -1.27, "structure_is_from": "the Materials Project"}, {"formula": "CsBr4", "space_group": "P2_1/c", "share_of_atoms": 0.139, "formation_energy_eV_per_atom": -0.894, "structure_is_by_analogy": true}, {"formula": "NiBr2", "space_group": "R-3m", "share_of_atoms": 0.083, "formation_energy_eV_per_atom": -0.666, "structure_is_from": "the Materials Project"}], "energy_above_that_mixture_meV_per_atom": 130}, "notes_on_the_results": {"notes": ["Through its 4 Br, Cu shares corners with 3 Ni. Through its 6 Br, Ni shares corners with 6 Cu. That count leaves out Cs.", "The magnetic order is undecided, since the lowest states are too close to rank with confidence.", "Occupations of the d shells' natural orbitals, out of 1 for each spin, with U = 2.4 eV on Ni: Ni, majority 1.00 × 3, 0.98 × 2 and minority 1.00 × 3, 0.23, 0.22.", "The electrons with a U may settle in several states, and this is the lowest that a search found in this cell.", "The crystal comes out as a metal with its U, which suits insulators: a U favours moments, and an order of charges or orbitals that would open a gap can be missed."]}, "run_times": {"relaxation_and_ground_state": ["The learned potential PET-OMat, first guess at the structure, which DFT may not use (12 atoms): 9 s on 4 vCPUs (AMD EPYC).", "r²SCAN+U+rVV10 single point, 4 runs (12 atoms, spin-polarised): from 19 s (18 k-points, light settings) to 40 s (30 k-points) on 4 vCPUs (Intel Xeon), summing to 2.0 min.", "r²SCAN+U+rVV10 single point, 25 runs: from 3 s (12 atoms, 96 k-points, light settings) to 65 s (24 atoms, 64 k-points, spin-polarised, light settings) on 16 vCPUs, summing to 9.5 min.", "r²SCAN+U+rVV10 search for the lowest filling of the orbitals, 2 runs (12 atoms, 9 k-points, spin-polarised, light settings): 61 s to 3.2 min each on 4 vCPUs (Intel Xeon).", "r²SCAN+U+rVV10 relaxation, 2 runs (12 atoms, spin-polarised): 27 s (108 k-points, 2 steps) and 66 s (100 k-points, 7 steps) on 16 vCPUs (Intel Xeon).", "r²SCAN+U+rVV10 single point, 5 runs (spin-polarised, light settings): from 27 s (12 atoms, 72 k-points) to 59 s (24 atoms, 50 k-points) on 16 vCPUs (Intel Xeon), summing to 3.8 min.", "r²SCAN+U+rVV10 single point with band energies, 2 runs (12 atoms, 256 k-points, spin-polarised): 14 s (bands at 20 k-points) and 71 s (bands at 202 k-points) on 16 vCPUs.", "Together these used 4.8 vCPU-hours."]}}